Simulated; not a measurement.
{"film": "Mo2N", "face": "β-Mo₂N(001)", "precursor": "Mo(C6H6)2", "co_reactants": ["NH3", "H2"], "abbreviations": {"C6H6": "benzene, C6H6"}, "about": "A calculated cycle of thermal atomic layer deposition (ALD), in growth on one face of the film itself, so it says nothing of nucleation on another material. Its values are calculated, and use a measurement only where they say so. The precursor and the process may never have been tried, and volatility wasn't calculated. * marks an adsorbed species, (g) a gas and (s) a solid. Formulas show which atoms are joined, and no multiple bonds.", "caveat": "In rev-vdW-DF2's tests of this slab with Cl, CO and an adatom, a finer k-mesh than the energies' moved an energy of adsorption by up to 0.03 eV (1.3%), a wider cell (where the site was the same) by 0.01 eV (0.4%), and more held layers by 0.01 eV (0.6%), where the percentages are of those energies' mean size. In rev-vdW-DF2 3.5% of the bulk crystal's phonon modes are imaginary, down to 125i cm⁻¹, so it may distort, though this slab didn't. By that functional's static energies this ending would take up more N wherever the film is stable, so a lone fragment here binds to a face that would probably be partly covered. Vibrations are taken on a rigid slab, so by the reduced mass the stretch of a bond to one of its N, other than H's, can be a quarter or more too low. The film is taken to be this form of the crystal, though it may grow in another, or be amorphous.", "series": ["Thermal ALD on β-Mo₂N(001) with NH3 and then H2, in which the metal's precursor changes", "Thermal ALD on β-Mo₂N(001) from Mo(C6H6)2, in which the co-reactant changes", "Thermal ALD from Mo(C6H6)2 and NH3 and then H2, in which the film or its face changes"], "conditions": "Mo(C6H6)2 at 10 Pa for 2 s, then NH3 at 100 Pa for 10 s, then H2 at 100 Pa for 10 s, each followed by 5 s in vacuum.", "method": {"slab": "The slab was cut from the crystal at rev-vdW-DF2's lattice (a = 4.244, c = 7.987 Å), and is 10.3 Å thick, with its lowest 67% of atoms held and Mo and N outermost. In rev-vdW-DF2 it had the lowest surface energy of 12 endings with the film's own formula, of 8 low-index faces that aren't polar, each in its smallest cell.", "dft": "Plane-wave PAW DFT in our DFT code. Each adsorbed fragment and each step was calculated alone on a slab about 11 to 14 Å wide. Learned potentials proposed poses and paths, and rev-vdW-DF2 gave the structures and the adsorbates' harmonic vibrations. r²SCAN+rVV10, optB88-vdW and RPBE are single points on those. optB88-vdW is close kin to rev-vdW-DF2, so their agreement shows little. RPBE has no dispersion, and can leave a molecule unbound on those structures, which acts as a false barrier to its landing, so its kinetics means little for bulky precursors.", "network": "The steps were listed by rule: the loss of each ligand, the scissions of small fragments, chosen transfers of H and of ligands, and the ways to volatile products. A step outside that list may be faster. A metal complex or silane that any of our cycles doses is taken only in the pose in which it lands, even where a step makes it on the face. Some have a form that is lower by 0.2 to about 2 eV, so such a step can be far too slow. A larger ligand breaks down only by the one or two routes that a rough search with the learned potential PET-MAD found easiest, and takes H in one order. That choice matters: for one Ru precursor, adding other cycles' carbon fragments cut the growth 7 to 600 times, and the precursor's own deposition thousands of times. On a nitride the metal can also take one NH3, or a fragment of it, which may have fewer H as ligands leave. It keeps that while its other ligands leave in one assumed order. The metal and its N then join a nitride as at a kink, bare or with one adsorbed O, or in the further run with one halogen, and nitrides can grow in every run. No N bridges two adsorbed metal atoms, and the slab's own N can be bonded to, but leaves only by way of the solid. An amine or a hydrazine gives the metal N only by breaking on the face. For crowding, species with only N, H and the metal count as a co-reactant's, whichever reactant brought their N.", "rates": "Harmonic transition-state theory, on the adsorbates' own modes less a saddle's lowest, with those under 50 cm⁻¹ raised to that, and ideal gases with their full entropy. There's no tunnelling, and equivalent paths count once. Diffusion and a molecule's landing in its adsorbed state are assumed to have no barrier. An atom joins or leaves a solid, with no barrier, as a bare adatom. On a flat face a lone one usually lies well above the solid, so the last ligand may leave more easily at a real step or island. A metal atom can also do so with one of the face's O, as at a kink, and in a further run with one halogen. Either can give etching, which may or may not be real. Where DFT's layers of a compound film's own elements, or of Al or Zn, gather into islands, atoms also pass straight between those and the solids, which can speed etching as well as growth, though a step's values are a lone adatom's. Other atoms first have to leave theirs.", "simulation": "Our own mean-field rate equations, with 15 sites a nm² and nothing fitted to measurements, ran from the clean face for up to 100 cycles. Residues can go on building up for thousands, so even a growth that isn't marked as still changing may later fall, or stop. By-products never return, one with a metal, Si or B but no C or H leaves no faster than its vapour pressure in that functional allows (where it isn't also a reactant, and the calculated solids and 100 Pa of O2 can make it up; RPBE's is often many powers of ten above the others', and can give false etching), and the face keeps its structure. In a cycle, residues stay on top and block the face, and a solid that their chemical potentials favour is only noted. The precursor was also run by itself, on the steps that all its cycles on this face share, and once more with its metal's carbides, nitrides, oxides and phosphides free to grow and one atomic layer of the film within reach. Any carbon of its own can also become graphite, with no barrier, in a third such run, and in no other. In those three its own O, and its N except on a nitride, are crowded as its other fragments are. No other solid has a surface of its own, so the model can miss the growth of an oxide that ends a real window. The cycles ended sooner only where they repeated exactly, or were very slow to integrate. Any others are marked as still changing if their deposit varied by over 5% plus 0.005 atoms a nm² in the last 30, unless they swing. A swing's mean can depend on the time steps. The metal and each calculated compound of the film's two elements can grow, with no barrier to nucleation or to mixing, though a bare metal atom reaches a compound only through its pure solid, and one atomic layer of the earlier film can react in each cycle, or in the whole of a reactant's run by itself. Many windows rest on that depth. Bare foreign adatoms that are under 1e-20 a site name no solid, unless the face also holds islands of them, or bare carbon chains.", "crowding": "A fragment's binding weakens as in DFT's layers of it, or of one with the same two or more atoms other than H, and steeply beyond the densest, which a small cell can make too sharp for a large ligand. Any other, and NH3, is raised by the layer's spreading pressure times its van der Waals footprint, and if it's volatile by at most its binding. Any attraction in DFT's layers is left out, unless single atoms gather into islands. A gas with a calculated vapour pressure counts as volatile above 1e-4 Pa, a sharp switch that can itself start or stop the growth. Only this cycle's own layers lend their curves, so another cycle on this face may crowd the same fragment differently. A molecule that may lie on top of the layer takes almost no room, so one that evaporates slowly can pile up past a layer. A metal complex's saddle is raised as its reactants are, and any other by the mean of its two sides. There are no hydrogen bonds between unlike species, so NH3 and H2O are hindered too much. In 5678 of our rev-vdW-DF2 calculations of a fragment or a saddle in a layer of another, made after this rule was chosen, the mean rise was 0.52 eV, and 0.80 eV by this rule, whose mean error was 0.50 eV (77% of the rises' mean size). 40% of those layers were of O, CO, Cl or F, and 75% on pure metals. A full layer can jam, since a step's products need their whole size in it, which can give a false lack of growth. Growth can be very sensitive to those sizes: making one residue 7% smaller cut one cycle's a hundredfold, and giving fragments that differ only in H their own sizes, in place of one, moved some onsets by over 200 K, in several functionals alike. The model also assumes that H crowds only H, that bare metal atoms crowd only each other, that a co-reactant's own O, N, halogen, Si, B, Al or Zn species crowd only each other (but for O beside a halide or oxide precursor), and that all the rest crowd each other. In DFT's layers those groups do crowd each other. The assumption stands in for a real layer's defects and for reactions on top of it, so the groups' amounts can add up to more than a real face holds. One further run has a single group. Where a layer was calculated in two cells, and its lone fragment binds more strongly in the wider one than in the narrower, that gain is left out, as is any smaller repulsion."}, "checks_against_measurements": ["This model missed our pass mark against published processes (70% of each outcome right, and temperatures within 50 K, better than guessing their median and 75% in order). So did an earlier version, whose cases guided its changes. It ran at its own doses, on flat faces, and is fitted to no case, but wasn't built blind to any. Growth counted, self-limited or not, at any temperature that the paper tried, unless one foreign solid stayed favoured. The figures are rev-vdW-DF2's. Its new cases are too few for a pass. Of 6 processes that grew the metal, it grew it in 3, but all of those are just old cases with one more dose. In 6 that grew an oxide or a nitride, it grew no metal, but nothing else either. For 7 precursors, its temperatures of decomposition were a mean 219 K from the published ones (42% of the absolute temperature; +162 K with its sign), or 120 K (23%; +40 K) if their carbon can become graphite, against 85 K for guessing their median. Many of the published ones are only upper bounds, and one is disputed. On the old cases, which are no test of the changes, it grew the metal in 19 of the 24 that did (RPBE in 4, and rev-vdW-DF2 in 2 if every adsorbate crowds every other), and wrongly in 3 of the 11 that didn't. It was off by 78 K (16%; +58 K) in 18 lowest reported temperatures of growth, against 47 K for guessing, and by 267 K (50%; +255 K) in 8 of decomposition, or 126 K (24%; +37 K) with graphite, against 86 K. Temperatures outside 50 to 650 °C count as those ends, and without graphite 9 of the 15 precursors didn't decompose below 650 °C. Most of the processes that grew the metal burn the ligands of Ru, Rh or Ir, and none confirms the model's growth from a chloride, or of a silicide or an aluminide.", "The model also missed our pass mark on published processes for Co, Cu, Ni, Pt, W and four nitrides, with no silicide or aluminide among them. They were listed beforehand, but the model was then changed after runs on closely related cycles, and a few weren't calculated. In rev-vdW-DF2 it grew the metal in 13 of 15 that did (7 if every adsorbate crowds every other, and 4 in RPBE), though two of those were only a Cu precursor's own decomposition. The count stayed at 13 until more of nitrogen's steps were added, which made it 14, but that came after these results had been seen, so the gain is no test. It grew the metal in just 2 of 12 more that had been set aside as poorer tests. It grew a conducting nitride in 2 of 10 that did, and only from 450 °C. Of 28 that gave an oxide, another nitride or nothing, it wrongly grew the conductor in 11 (4 with that crowding), and nothing in 14. With O₂ or O₃ as the only co-reactant, all 12 processes of Co, Cu, Ni and W really gave oxides, but it gave the metal in 7. It was off by a mean 122 K (23% of the absolute temperature; +89 K with its sign) in 11 lowest reported temperatures of growth, most of all on the nitrides, against 79 K for guessing their median. In 11 temperatures of decomposition, many only bounds and none on Cu or Ni, it was off by 264 K (51%; +264 K), or 135 K (26%; +84 K) with graphite, against 66 K. Those figures count as 650 °C the 2 that didn't grow below that, and the 7 that didn't decompose (1 with graphite).", "Against the tabulated enthalpies of 26 whole reactions of 12 precursors (halides, carbonyls and RuO₄), for each molecule of precursor, the mean absolute error was 1.57 eV (47% of the mean size) in rev-vdW-DF2, 1.59 (47%) in r²SCAN+rVV10, 1.94 (57%) in optB88-vdW and 1.76 (52%) in RPBE. Every one was too far uphill in every method, so the methods' spread doesn't show this error. VASP repeated three of them in all but RPBE, and was a further 0.05 to 0.36 eV uphill (2% to 13% of the error). In rev-vdW-DF2, 93 differences between them of over 0.3 eV (5.1 on average) were 15% off, and 95% had the right sign. So rev-vdW-DF2 missed our pass mark (0.5 eV and 15%). For 3 that burn two precursors' ligands, the mean absolute error was 5.53 eV (8.9% of the mean size) in rev-vdW-DF2, 4.46 (7.1%) in r²SCAN+rVV10, 5.67 (9.1%) in optB88-vdW and 4.88 (7.8%) in RPBE. So rev-vdW-DF2 missed our pass mark (the same).", "Against 15 barriers of small molecules on Ru, Rh, Ir and NiAl, derived from measurements (three are those of functionals that match molecular beams, one of them RPBE), the mean absolute error was 0.41 eV (46% of the mean size) in rev-vdW-DF2, 0.50 (55%) in r²SCAN+rVV10, 0.35 (39%) in optB88-vdW and 0.16 (18%) in RPBE. On average rev-vdW-DF2 put the 7 from the gas 0.56 eV (77%) too low, the 5 splittings on the surface 0.29 eV (31%) too low and the 3 recombinations 0.28 eV (22%) too high. In rev-vdW-DF2, 29 differences between them of over 0.2 eV (0.87 on average) were 58% off, and 86% had the right sign. So rev-vdW-DF2 missed our pass mark (0.2 eV and 25%, with differences under 50% off and 85% right in sign). RPBE met it. Trends between faces are barely tested. No measured case had a halogen, a precursor or a large ligand, or was on Mo or a silicide.", "Against 9 binding energies of H, O and small molecules on Ru, Rh and Ir, derived from measurements, the mean absolute error was 0.33 eV (29% of the mean size) in rev-vdW-DF2, 0.49 (43%) in r²SCAN+rVV10, 0.33 (29%) in optB88-vdW and 0.29 (25%) in RPBE. In rev-vdW-DF2, all of them were too strong. RPBE's error is mostly that of NH₃ and two alkanes, which it binds too weakly or not at all. In rev-vdW-DF2, 7 differences between them of over 0.2 eV (0.61 on average) were 25% off, and 100% had the right sign. So rev-vdW-DF2 missed our pass mark (0.2 eV and 25%, with differences under 50% off and 85% right in sign). Trends between faces are barely tested. No measured case had a halogen, a precursor or a large ligand, or was on Mo or a compound."], "this_network": {"fragments": 64, "steps": {"with a saddle": 88, "with no saddle on their lowest proposed path": 1, "with an estimated top": 1}, "layers": 13}, "how_steps_are_given": "Each functional's list is the reaction energy and the barrier (electronic, in eV), and log10 of the rate constant per second at 200, 300 and 400 °C. All are for the bare face, and count from reactants that lie apart, so crowding changes them. A rate is the constant times each reactant's coverage, and a landing's is for one site at its dose's pressure. The bonds and the prefactor are rev-vdW-DF2's, and the prefactor goes with the electronic barrier at 300 °C. The lists of fastest steps rank only scissions, chosen transfers and desorption, and not additions or most other reverse steps, which may be faster.", "cycle": {"simulation": "rev-vdW-DF2's at 625 °C", "outcome": "self-limited growth, off the film's composition, with solid C favoured", "its mean cycle's balance for each Mo atom, to two figures, without traces but with side reactions, which an endless supply of gas can make huge": "Mo(C6H6)2(g) + 390 NH3(g) → 0.2 Mo2N(s) + 0.59 MoN(s) + 0.39 C6H6(g) + 0.16 C2H2(g) + 9.2 HCN(g) + 590 H2(g) + 190 N2(g) + 0.078 CH4(g)", "route": "One closed route along that cycle's net flows, for one unit of MoN. Others run beside it, so its net reaction needn't be the balance. On balance this route takes up no H2.", "net": {"reaction": "Mo(C6H6)2(g) + 13 NH3(g) → MoN(s) + 12 HCN(g) + 39/2 H2(g)", "electronic energy, and free energy at 200, 300 and 400 °C with each gas at 1 bar, in eV": {"rev-vdW-DF2": [24.03, 8.28, 5.92, 3.52], "r²SCAN+rVV10": [26.85, 11.1, 8.74, 6.34], "optB88-vdW": [22.66, 6.9, 4.55, 2.15], "RPBE": [22.94, 7.19, 4.84, 2.43]}, "agreement": "The functionals agree on the sign at 300 °C, where they differ by up to 4.19 eV, or 70% of its mean size."}, "doses": [{"dose": "Mo(C6H6)2", "sum": "MoN(s) + Mo(C6H6)2(g) → Mo2N(s) + 2 CCHCHCC* + 4 H2(g) + 2 C*", "steps": [{"step": "Mo(C6H6)2(g) → Mo(C6H6)2*", "rev-vdW-DF2": [-1.68, 0.0, 3.7, 3.7, 3.6], "r²SCAN+rVV10": [-1.9, 0.0, 3.7, 3.7, 3.6], "optB88-vdW": [-1.62, 0.0, 3.7, 3.7, 3.6], "RPBE": [0.29, 0.29, -3.3, -2.7, -2.3]}, {"step": "Mo(C6H6)2* → Mo(cyclo[CCHCHCHCHCH])(C6H6)* + H*", "rev-vdW-DF2": [-2.91, 0.28, 11.1, 11.5, 11.8], "r²SCAN+rVV10": [-3.24, 0.28, 11.1, 11.5, 11.7], "optB88-vdW": [-2.89, 0.3, 10.9, 11.3, 11.6], "RPBE": [-1.77, 0.35, 10.4, 10.9, 11.2], "bonds_at_the_saddle": "C–H 1.56 Å", "log10_prefactor": 14.0}, {"step": "Mo(cyclo[CCHCHCHCHCH])(C6H6)* → Mo(C6H6)* + cyclo[CCHCHCHCHCH]*", "rev-vdW-DF2": [0.69, 1.77, -6.1, -2.8, -0.5], "r²SCAN+rVV10": [0.92, 1.98, -8.3, -4.6, -2.0], "optB88-vdW": [0.67, 1.78, -6.2, -2.9, -0.5], "RPBE": [0.11, 2.04, -9.0, -5.2, -2.5], "bonds_at_the_saddle": "Mo–C 2.79 Å", "log10_prefactor": 12.8}, {"step": "Mo(C6H6)* → Mo(cyclo[CCHCHCHCHCH])* + H*", "rev-vdW-DF2": [0.04, 0.73, 5.7, 6.8, 7.6], "r²SCAN+rVV10": [0.06, 0.78, 5.1, 6.3, 7.2], "optB88-vdW": [0.15, 0.82, 4.7, 6.0, 6.9], "RPBE": [0.32, 0.98, 3.1, 4.6, 5.8], "bonds_at_the_saddle": "C–H 1.63 Å", "log10_prefactor": 13.2}, {"step": "Mo(cyclo[CCHCHCHCHCH])* → Mo* + cyclo[CCHCHCHCHCH]*", "rev-vdW-DF2": [0.25, 0.84, 4.5, 6.0, 7.1], "r²SCAN+rVV10": [0.38, 0.9, 3.9, 5.5, 6.6], "optB88-vdW": [0.21, 0.77, 5.2, 6.6, 7.6], "RPBE": [0.61, 1.37, -1.2, 1.3, 3.1], "bonds_at_the_saddle": "Mo–C 2.80 Å", "log10_prefactor": 13.4}, {"step": "cyclo[CCHCHCHCHCH]* → cyclo[CCCHCHCHCH]* + H*", "times": "2", "rev-vdW-DF2": [-0.09, 0.42, 9.8, 10.5, 10.9], "r²SCAN+rVV10": [-0.04, 0.45, 9.4, 10.1, 10.6], "optB88-vdW": [-0.05, 0.43, 9.7, 10.4, 10.8], "RPBE": [-0.06, 0.42, 9.8, 10.4, 10.9], "bonds_at_the_saddle": "C–H 1.72 Å", "log10_prefactor": 14.1}, {"step": "cyclo[CCCHCHCHCH]* → CHCHCHCHCC*", "times": "2", "rev-vdW-DF2": [0.38, 1.39, -0.8, 1.7, 3.4], "r²SCAN+rVV10": [0.29, 1.43, -1.2, 1.3, 3.1], "optB88-vdW": [0.45, 1.42, -1.2, 1.4, 3.2], "RPBE": [0.61, 1.4, -0.9, 1.6, 3.3], "bonds_at_the_saddle": "C–C 2.13 Å", "log10_prefactor": 13.9}, {"step": "CHCHCHCHCC* → CCHCHCHCC* + H*", "times": "2", "rev-vdW-DF2": [-0.24, 0.57, 8.8, 9.7, 10.3], "r²SCAN+rVV10": [-0.08, 0.71, 7.4, 8.5, 9.3], "optB88-vdW": [-0.16, 0.63, 8.3, 9.2, 9.9], "RPBE": [-0.28, 0.51, 9.5, 10.3, 10.8], "bonds_at_the_saddle": "C–H 1.40 Å", "log10_prefactor": 14.8}, {"step": "CCHCHCHCC* → CHCHCHCC* + C*", "times": "2", "rev-vdW-DF2": [-0.67, 0.84, 4.1, 5.6, 6.6], "r²SCAN+rVV10": [-0.79, 0.82, 4.4, 5.8, 6.8], "optB88-vdW": [-0.61, 0.97, 2.8, 4.4, 5.6], "RPBE": [-0.43, 1.14, 1.0, 3.0, 4.4], "bonds_at_the_saddle": "C–C 1.76 Å", "log10_prefactor": 13.0}, {"step": "CHCHCHCC* → CCHCHCC* + H*", "times": "2", "rev-vdW-DF2": [0.24, 0.97, 4.8, 6.4, 7.5], "r²SCAN+rVV10": [0.42, 1.11, 3.4, 5.2, 6.5], "optB88-vdW": [0.34, 1.03, 4.2, 5.9, 7.1], "RPBE": [0.29, 0.96, 4.9, 6.5, 7.6], "bonds_at_the_saddle": "C–H 1.47 Å", "log10_prefactor": 15.0}, {"step": "2 H* → H2*", "times": "4", "rev-vdW-DF2": [0.37, 0.56, 6.6, 7.8, 8.6], "r²SCAN+rVV10": [0.29, 0.45, 7.8, 8.8, 9.4], "optB88-vdW": [0.26, 0.44, 7.8, 8.8, 9.4], "RPBE": [0.26, 0.42, 8.0, 8.9, 9.6], "bonds_at_the_saddle": "H–H 1.35 Å", "log10_prefactor": 12.7}, {"step": "H2* → H2(g)", "times": "4", "rev-vdW-DF2": [0.58, 0.58, 9.6, 10.5, 11.2], "r²SCAN+rVV10": [0.69, 0.69, 8.4, 9.5, 10.3], "optB88-vdW": [0.55, 0.55, 9.9, 10.7, 11.3], "RPBE": [0.33, 0.33, 12.3, 12.7, 13.0], "log10_prefactor": 15.6}, {"step": "Mo* → Mo(s)", "reaction_energy_eV": {"rev-vdW-DF2": -2.04, "r²SCAN+rVV10": -2.27, "optB88-vdW": -1.96, "RPBE": -2.14}}, {"step": "2 MoN(s) → Mo2N(s) + N*", "times": "1/2", "reaction_energy_eV": {"rev-vdW-DF2": -0.16, "r²SCAN+rVV10": -0.08, "optB88-vdW": -0.11, "RPBE": -0.35}}, {"step": "2 Mo(s) + N* → Mo2N(s)", "times": "1/2", "reaction_energy_eV": {"rev-vdW-DF2": 0.17, "r²SCAN+rVV10": 0.2, "optB88-vdW": 0.15, "RPBE": 0.36}}]}, {"dose": "NH3", "sum": "Mo2N(s) + 2 CCHCHCC* + 13 NH3(g) + 2 C* → 2 MoN(s) + 12 HCN(g) + 31/2 H2(g)", "steps": [{"step": "CCHCHCC* → CHCHCC* + C*", "times": "2", "rev-vdW-DF2": [-0.51, 0.8, 4.2, 5.6, 6.6], "r²SCAN+rVV10": [-0.61, 0.77, 4.5, 5.9, 6.8], "optB88-vdW": [-0.43, 0.94, 2.7, 4.3, 5.5], "RPBE": [-0.31, 1.02, 1.8, 3.6, 4.9], "bonds_at_the_saddle": "C–C 1.87 Å", "log10_prefactor": 12.6}, {"step": "CHCHCC* → CHCHC* + C*", "times": "2", "rev-vdW-DF2": [-0.28, 1.24, -0.2, 2.0, 3.7], "r²SCAN+rVV10": [-0.17, 1.29, -0.7, 1.7, 3.3], "optB88-vdW": [-0.25, 1.32, -1.1, 1.4, 3.1], "RPBE": [-0.31, 1.32, -1.0, 1.4, 3.1], "bonds_at_the_saddle": "C–C 1.86 Å", "log10_prefactor": 13.0}, {"step": "CHCHC* → C2H2* + C*", "times": "2", "rev-vdW-DF2": [-1.06, 0.61, 6.8, 7.8, 8.6], "r²SCAN+rVV10": [-1.07, 0.53, 7.6, 8.5, 9.2], "optB88-vdW": [-0.98, 0.75, 5.3, 6.6, 7.5], "RPBE": [-0.77, 0.68, 6.1, 7.2, 8.1], "bonds_at_the_saddle": "C–C 1.83 Å", "log10_prefactor": 13.2}, {"step": "C2H2* → CHC* + H*", "times": "2", "rev-vdW-DF2": [-0.16, 0.33, 10.4, 10.9, 11.2], "r²SCAN+rVV10": [-0.1, 0.33, 10.4, 10.8, 11.2], "optB88-vdW": [-0.06, 0.4, 9.6, 10.2, 10.6], "RPBE": [-0.06, 0.37, 9.9, 10.5, 10.9], "bonds_at_the_saddle": "C–H 1.57 Å", "log10_prefactor": 13.7}, {"step": "NH3(g) → NH3*", "times": "13", "rev-vdW-DF2": [-1.28, 0.0, 5.3, 5.2, 5.2], "r²SCAN+rVV10": [-1.35, 0.0, 5.3, 5.2, 5.2], "optB88-vdW": [-1.3, 0.0, 5.3, 5.2, 5.2], "RPBE": [-0.73, 0.0, 5.3, 5.2, 5.2]}, {"step": "CHC* → C2* + H*", "times": "2", "rev-vdW-DF2": [0.12, 1.06, 2.6, 4.4, 5.7], "r²SCAN+rVV10": [0.04, 1.01, 3.1, 4.8, 6.0], "optB88-vdW": [0.14, 1.07, 2.5, 4.3, 5.6], "RPBE": [0.23, 1.14, 1.7, 3.7, 5.1], "bonds_at_the_saddle": "C–H 1.62 Å", "log10_prefactor": 13.7}, {"step": "C2* → 2 C*", "times": "2", "rev-vdW-DF2": [-1.55, 1.86, -6.5, -3.1, -0.7], "r²SCAN+rVV10": [-1.43, 1.97, -7.6, -4.0, -1.5], "optB88-vdW": [-1.42, 1.95, -7.4, -3.9, -1.4], "RPBE": [-1.42, 1.85, -6.4, -3.0, -0.6], "bonds_at_the_saddle": "C–C 1.93 Å", "log10_prefactor": 13.3}, {"step": "NH3* → NH2* + H*", "times": "13", "rev-vdW-DF2": [-0.25, 1.12, 2.8, 4.5, 5.7], "r²SCAN+rVV10": [-0.26, 1.17, 2.3, 4.1, 5.3], "optB88-vdW": [-0.2, 1.15, 2.4, 4.2, 5.4], "RPBE": [-0.05, 1.24, 1.5, 3.4, 4.8], "bonds_at_the_saddle": "N–H 1.48 Å", "log10_prefactor": 14.3}, {"step": "NH2* → NH* + H*", "times": "13", "rev-vdW-DF2": [-0.28, 1.1, 2.9, 4.7, 6.0], "r²SCAN+rVV10": [-0.14, 1.23, 1.5, 3.5, 5.0], "optB88-vdW": [-0.21, 1.15, 2.4, 4.3, 5.6], "RPBE": [-0.09, 1.4, 3.4, 4.9], "bonds_at_the_saddle": "N–H 1.34 Å", "log10_prefactor": 14.4}, {"step": "NH* → H* + N*", "times": "13", "rev-vdW-DF2": [-0.07, 1.09, 2.9, 4.7, 6.0], "r²SCAN+rVV10": [-0.04, 1.09, 2.9, 4.7, 5.9], "optB88-vdW": [-0.01, 1.12, 2.5, 4.4, 5.7], "RPBE": [0.01, 1.11, 2.6, 4.5, 5.8], "bonds_at_the_saddle": "N–H 1.45 Å", "log10_prefactor": 14.3}, {"step": "Mo2N(s) + N* → 2 MoN(s)", "reaction_energy_eV": {"rev-vdW-DF2": 0.16, "r²SCAN+rVV10": 0.08, "optB88-vdW": 0.11, "RPBE": 0.35}}, {"step": "C* + N* → CN*", "times": "12", "rev-vdW-DF2": [0.98, 2.93, -18.0, -12.6, -8.7], "r²SCAN+rVV10": [0.88, 2.88, -17.5, -12.2, -8.4], "optB88-vdW": [0.94, 2.86, -17.3, -12.0, -8.3], "RPBE": [0.84, 2.73, -15.9, -10.8, -7.3], "bonds_at_the_saddle": "C–N 1.86 Å", "log10_prefactor": 13.2}, {"step": "CN* + H* → HCN*", "times": "12", "rev-vdW-DF2": [0.22, 0.49, 7.1, 8.1, 8.7], "r²SCAN+rVV10": [0.22, 0.46, 7.4, 8.3, 9.0], "optB88-vdW": [0.14, 0.46, 7.4, 8.3, 9.0], "RPBE": [0.16, 0.44, 7.6, 8.5, 9.1], "bonds_at_the_saddle": "C–H 1.55 Å", "log10_prefactor": 12.4}, {"step": "HCN* → HCN(g)", "times": "12", "rev-vdW-DF2": [2.39, 2.39, -8.5, -4.1, -1.0], "r²SCAN+rVV10": [2.56, 2.56, -10.2, -5.5, -2.2], "optB88-vdW": [2.3, 2.3, -7.4, -3.2, -0.3], "RPBE": [1.51, 1.51, 0.9, 3.7, 5.6], "log10_prefactor": 17.0}, {"step": "2 H* → H2*", "times": "31/2", "values": "as above"}, {"step": "H2* → H2(g)", "times": "31/2", "values": "as above"}]}]}, "competing_reactions": {"fastest_steps_of_each_reactant_and_ligand": {"Mo(C6H6)2*": [{"step": "Mo(C6H6)2* → Mo(cyclo[CCHCHCHCHCH])(C6H6)* + H*", "values": "as above"}, {"step": "Mo(C6H6)2* → Mo(C6H6)* + C6H6*", "note": "Its top isn't a converged saddle, but is held where a learned potential's was.", "rev-vdW-DF2": [-2.69, 0.3, 2.5, 4.0], "r²SCAN+rVV10": [-2.89, 1.27, 0.0, 2.2, 3.8], "optB88-vdW": [-2.78, 1.2, 0.8, 2.9, 4.4], "RPBE": [-2.18, 1.26, 0.1, 2.3, 3.9], "log10_prefactor": 13.4}, {"step": "Mo(C6H6)2* → Mo(C6H6)2(g)", "rev-vdW-DF2": [1.68, 1.68, -1.0, 2.2, 4.4], "r²SCAN+rVV10": [1.9, 1.9, -3.3, 0.3, 2.8], "optB88-vdW": [1.62, 1.62, -0.3, 2.7, 4.8], "RPBE": [-0.29, 0.0, 13.0, 13.1, 13.1], "log10_prefactor": 17.0}], "NH3*": [{"step": "NH3* + NH* → 2 NH2*", "rev-vdW-DF2": [0.03, 0.74, 5.2, 6.3, 7.1], "r²SCAN+rVV10": [-0.11, 0.61, 6.5, 7.4, 8.0], "optB88-vdW": [0.01, 0.73, 5.3, 6.4, 7.2], "RPBE": [0.04, 0.69, 5.6, 6.7, 7.4], "bonds_at_the_saddle": "N–H 1.39 Å, N–H 1.22 Å", "log10_prefactor": 12.8}, {"step": "NH3* + N* → NH2* + NH*", "rev-vdW-DF2": [-0.19, 0.85, 4.3, 5.6, 6.5], "r²SCAN+rVV10": [-0.21, 0.8, 4.8, 6.0, 6.9], "optB88-vdW": [-0.2, 0.87, 4.0, 5.3, 6.3], "RPBE": [-0.06, 0.88, 3.9, 5.3, 6.2], "bonds_at_the_saddle": "N–H 1.20 Å, N–H 1.45 Å", "log10_prefactor": 13.0}, {"step": "NH3* → NH3(g)", "rev-vdW-DF2": [1.28, 1.28, 2.6, 4.8, 6.3], "r²SCAN+rVV10": [1.35, 1.35, 1.9, 4.2, 5.7], "optB88-vdW": [1.3, 1.3, 2.5, 4.7, 6.2], "RPBE": [0.73, 0.73, 8.5, 9.7, 10.4], "log10_prefactor": 16.1}, {"step": "NH3* → NH2* + H*", "values": "as above"}], "H2*": [{"step": "H2* → 2 H*", "rev-vdW-DF2": [-0.37, 0.18, 12.2, 12.4, 12.6], "r²SCAN+rVV10": [-0.29, 0.15, 12.5, 12.7, 12.8], "optB88-vdW": [-0.26, 0.19, 12.2, 12.4, 12.6], "RPBE": [-0.26, 0.17, 12.4, 12.6, 12.7], "bonds_at_the_saddle": "H–H 1.35 Å", "log10_prefactor": 14.0}, {"step": "H2* → H2(g)", "values": "as above"}], "C6H6*": [{"step": "C6H6* → cyclo[CCHCHCHCHCH]* + H*", "rev-vdW-DF2": [0.46, 1.15, 2.1, 4.0, 5.3], "r²SCAN+rVV10": [0.57, 1.28, 0.7, 2.8, 4.3], "optB88-vdW": [0.56, 1.22, 1.4, 3.4, 4.8], "RPBE": [0.52, 1.17, 1.8, 3.8, 5.2], "bonds_at_the_saddle": "C–H 1.72 Å", "log10_prefactor": 14.1}, {"step": "C6H6* → C6H6(g)", "rev-vdW-DF2": [2.55, 2.55, -10.1, -5.4, -2.1], "r²SCAN+rVV10": [2.86, 2.86, -13.4, -8.1, -4.4], "optB88-vdW": [2.49, 2.49, -9.5, -4.8, -1.6], "RPBE": [0.9, 0.9, 7.5, 9.1, 10.3], "log10_prefactor": 17.1}]}, "the_precursor_alone": {"about": "One dose and purge of the precursor on the clean face at 400 °C, in rev-vdW-DF2's simulation.", "gases_given_off_less_taken_up_per_nm2": {"H2(g)": 4.4, "Mo(C6H6)2(g)": -1.5, "C6H6(g)": 0.6}, "left_on_each_nm2": {"N*": 5.0, "C*": 2.4, "CCHCHCC*": 2.0, "Mo(cyclo[CCHCHCHCHCH])(C6H6)*": 0.14, "C2*": 0.085}, "one_of_its_routes": "Mo(C6H6)2(g) → Mo(s) + C6H6(g) + CCHCHCC* + 2 H2(g) + C*", "steps": [{"step": "Mo(C6H6)2(g) → Mo(C6H6)2*", "values": "as above"}, {"step": "Mo(C6H6)2* → Mo(cyclo[CCHCHCHCHCH])(C6H6)* + H*", "values": "as above"}, {"step": "Mo(cyclo[CCHCHCHCHCH])(C6H6)* → Mo(C6H6)* + cyclo[CCHCHCHCHCH]*", "values": "as above"}, {"step": "Mo(C6H6)* → Mo* + C6H6*", "note": "Its top is the highest of several saddles.", "rev-vdW-DF2": [-0.17, 0.63, 5.8, 6.8, 7.5], "r²SCAN+rVV10": [-0.12, 0.67, 5.3, 6.4, 7.2], "optB88-vdW": [-0.19, 0.57, 6.4, 7.3, 7.9], "RPBE": [0.4, 1.17, 0.1, 2.1, 3.5], "bonds_at_the_saddle": "Mo–C 2.83 Å", "log10_prefactor": 12.3}, {"step": "C6H6* → C6H6(g)", "values": "as above"}, {"step": "cyclo[CCHCHCHCHCH]* → cyclo[CCCHCHCHCH]* + H*", "values": "as above"}, {"step": "cyclo[CCCHCHCHCH]* → CHCHCHCHCC*", "values": "as above"}, {"step": "CHCHCHCHCC* → CCHCHCHCC* + H*", "values": "as above"}, {"step": "CCHCHCHCC* → CHCHCHCC* + C*", "values": "as above"}, {"step": "CHCHCHCC* → CCHCHCC* + H*", "values": "as above"}, {"step": "2 H* → H2*", "times": "2", "values": "as above"}, {"step": "H2* → H2(g)", "times": "2", "values": "as above"}, {"step": "Mo* → Mo(s)", "values": "as above"}]}, "by_thermodynamics": {"about": "Each reactant's most favourable overall reaction by itself or with the film, whatever its rate, among the calculated solids and this network's gases, by rev-vdW-DF2's free energy at 300 °C.", "Mo(C6H6)2": {"reaction": "23 Mo2N(s) + Mo(C6H6)2(g) → 12 Mo2C(s) + 23 MoN(s) + 6 H2(g)", "electronic energy, and free energy at 200, 300 and 400 °C with each gas at 1 bar, in eV": {"rev-vdW-DF2": [-8.66, -11.52, -11.82, -12.11], "r²SCAN+rVV10": [-8.81, -11.66, -11.96, -12.25], "optB88-vdW": [-8.41, -11.26, -11.56, -11.85], "RPBE": [-5.27, -8.13, -8.43, -8.72]}, "agreement": "The functionals agree on the sign at 300 °C, where they differ by up to 3.53 eV, or 32% of its mean size."}, "NH3": {"reaction": "Mo2N(s) + NH3(g) → 2 MoN(s) + 3/2 H2(g)", "electronic energy, and free energy at 200, 300 and 400 °C with each gas at 1 bar, in eV": {"rev-vdW-DF2": [-0.3, -0.66, -0.67, -0.69], "r²SCAN+rVV10": [-0.24, -0.6, -0.61, -0.63], "optB88-vdW": [-0.39, -0.75, -0.76, -0.78], "RPBE": [0.36, 0.0, -0.01, -0.03]}, "agreement": "The functionals agree on the sign at 300 °C, where they differ by up to 0.75 eV, or 146% of its mean size."}, "H2": "none"}, "decomposition_in_the_gas": {"method": "Single points in Gaussian bases in our DFT code, on PBE0-D3(BJ) structures, for the single steps that a search with the learned potential OrbMol-v2 found likeliest. Saddles have transition-state theory's rates, and bonds that break without one a ceiling, from rejoining at every collision. The rates are for 10 Pa of the vapour in 100 Pa of N2, and are forward ones alone, so less is lost where the products rejoin. Surfaces, chains and routes of several steps aren't counted, and can be far faster. Against 5 measured rates of silanes' and aluminium alkyls' eliminations at high pressure, the rates were off by a mean factor of 18.1 in ωB97M-V, 19.8 in PBE0-D3(BJ) and 86.0 in r²SCAN-D4. As free-energy barriers, in ωB97M-V, 8 differences between them of over 0.2 eV (0.68 on average) were 29% off, and 100% had the right sign. So ωB97M-V missed our pass mark (tenfold, with differences under 50% off and 85% right in sign). No transition metal's rate was checked, nor the slowing at low pressure. These rates aren't in the simulation.", "Mo(C6H6)2": {"fastest_at_400_°C": "Mo(C6H6)2 → Mo(C6H6) + C6H6", "doubts": ["Some of these results are doubtful; see the notes after them."], "log10 of a ceiling on the calculated channels' forward rate per second at 200, 300 and 400 °C": {"ωB97M-V": [-17.1, -10.8, -6.5], "PBE0-D3(BJ)": [-18.5, -12.0, -7.5], "r²SCAN-D4": [-19.0, -12.4, -7.8], "ωB97M(2)": [-22.4, -15.2, -10.2], "CCSD(T)": [-21.3, -14.3, -9.4]}, "notes_on_the_results": {"doubts": ["ωB97M-V's energy of Mo(C6H6)2 → Mo(C6H6) + C6H6 is 38 kJ/mol below CCSD(T)'s 370 (both electronic), so the main value is unsure."]}}, "NH3": {"fastest_at_400_°C": "NH3 → NH2 + H", "log10 of a ceiling on the calculated channels' forward rate per second at 200, 300 and 400 °C": {"ωB97M-V": [-38.2, -29.6, -23.6], "PBE0-D3(BJ)": [-36.8, -28.6, -22.7], "r²SCAN-D4": [-36.3, -28.1, -22.3], "ωB97M(2)": [-38.4, -29.8, -23.8], "CCSD(T)": [-37.9, -29.4, -23.5]}}, "H2": {"fastest_at_400_°C": "H2 → 2 H", "log10 of a ceiling on the calculated channels' forward rate per second at 200, 300 and 400 °C": {"ωB97M-V": [-39.8, -31.6, -25.8], "PBE0-D3(BJ)": [-38.0, -30.1, -24.5], "r²SCAN-D4": [-39.4, -31.3, -25.6], "ωB97M(2)": [-39.8, -31.6, -25.8], "CCSD(T)": [-40.2, -31.9, -26.1]}}}}, "simulated_growth": {"about": "Simulated every 25 °C. Growth is the metal's atoms a nm² in the last cycle, and counts from 0.15. It's unlimited, as in chemical vapour deposition, if it's over 30 or if a dose of the precursor by itself still deposits over a quarter as much after 200 to 1,900 s of it, on the shared steps, which lack any traps or routes that this cycle's add. That deposit may then still be changing, by tenfold or more. What one reactant deposits otherwise is named at about that share, and etching is a net loss of the metal. Such rates assume an endless supply of gas. Self-limited growth needn't be saturated, since the cycle may clear the residues that stop a reactant by itself. A window is where growth is self-limited, the metal's share of the deposit is within 9 at.% of the film's, the precursor doesn't go on depositing with its residues, and no foreign solid is named. One is named only if it's favoured at the end of every dose (in unlimited growth, of the precursor's), among the elements and the incomplete set of compounds, nearly all binary, that were calculated. The face also has to hold over one atom a nm² of each of its foreign elements, even if only in whole ligands, so a solid may be favoured within a window too. Of several, the one that gains most for each of its atoms is named, though another may be more stable. Where the cycles swing, and no solid passes that test in all of them, one that passes it in over half of them is named. All four functionals put every checked deposition from a halide, a carbonyl or RuO4 too far uphill, by about half of its enthalpy's mean size, so a lack of growth, or etching, may be false even where they agree.", "doubt": "On a nitride the model has only some of the states through which a real cycle may run, and the metal has to lose its halogens and organic ligands before it joins the film. That can decide the outcome, so a lack of growth may be false. In rev-vdW-DF2 a deposit of another composition grows at 625 °C, which doesn't count as the film. At 625 °C the solids gain 0.8 N for each Mo. The precursor's carbon has no sink in the model's main runs, so any that stays shuts the face, and limits the growth by assumption. A lack of deposition by the precursor alone, or a window's upper end, is therefore no sign that it's stable. In the other limit, if its carbon can also become graphite with no barrier, which may be too easy, the precursor alone first goes on depositing at 350 °C in rev-vdW-DF2. Only bare C atoms and chains become graphite, so any other fragments can jam the face, and delay that by over 100 K. Near or below the simulated amounts of C* and N*, DFT's layers rebuild the face or react, so their saturation is unsure, and a real face may go on reacting.", "rev-vdW-DF2": {"outcomes": {"50 to 175 °C": "no growth of Mo2N", "200 to 600 °C": "no growth of Mo2N, with solid C favoured", "625 °C": "self-limited growth, off the film's composition, with solid C favoured", "650 °C": "self-limited growth; a dose converts or removes nearly all of the main solid within reach, so the amounts may depend on that assumed depth"}, "°C": [100, 150, 200, 250, 300, 350, 400], "Mo in a cycle": [0, 0, 0, 0, 0.011, 0.009, 0.008], "N in a cycle": [0, 0, 0, 0, 0.011, 0.009, 0.008], "Mo from the precursor alone, with no sink for its carbon": [0, 0, 0, 0, 0.012, 0, 0], "Mo from the precursor alone, if its residues can form solids, and its carbon graphite, with no barrier": [0, 0, 0, 0, 0.017, 0.28, 1.8], "still_changing_in_the_last_cycle": "50 and 300 °C", "where_the_layer_swings_from_cycle_to_cycle_so_that_the_last_ones'_mean_is_given": "625 °C", "C left in broken ligands by its first dose": [8.5, 8.5, 8.5, 8.5, 8.5, 9.4, 13], "at_400_°C_where_the_cycles_give_no_growth": {"left_on_each_nm2": {"N*": 11, "C*": 4.9, "CCHCHCC*": 0.52}, "most_limiting_step": "CH3* + H* → CH4*, in the dose and purge of H2. Its barrier on the bare face is 0.82 eV. Made ten times faster both ways, it raises the growth a few cycles later from 0.0091 to 0.05, the most of 29 tried that pile up no residue. Over the last 20 of 200 more cycles the mean growth is 0.051 with that haste, and 0.011 without."}}, "r²SCAN+rVV10": {"outcomes": {"50 to 250 °C": "no growth of Mo2N", "275 to 500 °C": "no growth of Mo2N, with solid C favoured", "525 to 650 °C": "self-limited growth, off the film's composition, with solid C favoured"}, "°C": [100, 150, 200, 250, 300, 350, 400], "Mo in a cycle": [0, 0, 0, 0, 0, 0.023, 0.048], "N in a cycle": [0, 0, 0, 0, 0, 0.023, 0.048], "Mo from the precursor alone, with no sink for its carbon": [0, 0, 0, 0, 0, 0.0058, 0.015], "Mo from the precursor alone, if its residues can form solids, and its carbon graphite, with no barrier": [0, 0, 0, 0, 0, 0.0066, 0.098], "still_changing_in_the_last_cycle": "75 °C", "where_the_layer_swings_from_cycle_to_cycle_so_that_the_last_ones'_mean_is_given": "650 °C", "C left in broken ligands by its first dose": [8.5, 8.5, 8.5, 8.5, 8.5, 8.5, 8.8], "at_400_°C_where_the_cycles_give_no_growth": {"left_on_each_nm2": {"N*": 11, "C*": 5.0, "Mo(cyclo[CCHCHCHCHCH])(C6H6)*": 0.085}, "most_limiting_step": "CH3* + H* → CH4*, in the dose and purge of H2. Its barrier on the bare face is 0.86 eV. Made ten times faster both ways, it raises the growth a few cycles later from 0.048 to 0.15, the most of 32 tried that pile up no residue. Over the last 20 of 200 more cycles the mean growth is 0.15 with that haste, and 0.048 without."}}, "optB88-vdW": {"outcomes": {"50 to 175 °C": "no growth of Mo2N", "200 to 550 °C": "no growth of Mo2N, with solid C favoured", "575 to 625 °C": "self-limited growth, off the film's composition, with solid C favoured", "650 °C": "self-limited growth; a dose converts or removes nearly all of the main solid within reach, so the amounts may depend on that assumed depth"}, "°C": [100, 150, 200, 250, 300, 350, 400], "Mo in a cycle": [0, 0, 0, 0, 0.017, 0.011, 0.017], "N in a cycle": [0, 0, 0, 0, 0.017, 0.011, 0.017], "Mo from the precursor alone, with no sink for its carbon": [0, 0, 0, 0, 0.011, 0.009, 0], "Mo from the precursor alone, if its residues can form solids, and its carbon graphite, with no barrier": [0, 0, 0, 0, 0.013, 0.23, 1.7], "still_changing_in_the_last_cycle": "300 °C", "where_the_layer_swings_from_cycle_to_cycle_so_that_the_last_ones'_mean_is_given": "625 °C", "C left in broken ligands by its first dose": [8.5, 8.5, 8.5, 8.5, 8.5, 8.8, 11], "at_400_°C_where_the_cycles_give_no_growth": {"left_on_each_nm2": {"N*": 11, "C*": 3.5, "CCHCHCC*": 1.6}, "most_limiting_step": "None was found within a few cycles, but making CH3* + H* → CH4* ten times faster both ways helps later. Over the last 20 of 200 more cycles the mean growth is 0.05 with that haste, and 0.016 without. No other step was followed so long."}}, "RPBE": {"outcomes": {"50 to 475 °C": "no growth of Mo2N", "500 to 575 °C": "no growth of Mo2N, with solid Mo2C favoured", "600 to 650 °C": "no growth of Mo2N"}, "°C": [100, 150, 200, 250, 300, 350, 400], "Mo in a cycle": [0, 0, 0, 0, 0, 0, 0], "N in a cycle": [0, 0, 0, 0, 0.017, 0.0084, 0], "Mo from the precursor alone, with no sink for its carbon": [0, 0, 0, 0, 0, 0, 0], "Mo from the precursor alone, if its residues can form solids, and its carbon graphite, with no barrier": [0, 0, 0, 0, 0, 0, 0], "still_changing_in_the_last_cycle": "350 °C", "C left in broken ligands by its first dose": [0, 0, 0, 0, 0, 0, 0.01], "at_400_°C_where_the_cycles_give_no_growth": {"left_on_each_nm2": {"N*": 5.8, "C*": 1.1}, "most_limiting_step": "The face is still slowly filling with C, of which the doses remove less than they bring."}}, "rev-vdW-DF2, if every adsorbate crowds every other": {"50 to 75 °C": "no growth of Mo2N", "100 to 125 °C": "no growth of Mo2N, with solid Mo2C favoured", "150 to 225 °C": "no growth of Mo2N, with solid MoC favoured", "250 to 450 °C": "no growth of Mo2N, with solid C favoured", "475 °C": "no growth of Mo2N", "500 to 575 °C": "no growth of Mo2N, with solid C favoured", "600 to 650 °C": "self-limited growth, off the film's composition, with solid C favoured"}}, "one_simulated_cycle": {"about": "The mean of the last 38 of the 100 cycles, which swing, of rev-vdW-DF2's simulation at 625 °C, on each nm². Only the largest amounts are given.", "doses": [{"dose": "Mo(C6H6)2", "gases_given_off_less_taken_up": {"H2(g)": 0.62, "N2(g)": 0.26, "Mo(C6H6)2(g)": -0.19, "C6H6(g)": 0.073, "HCN(g)": 0.027}, "left_after_its_purge": {"N*": 5.6, "C*": 5.5, "CCHCHCC*": 0.28}, "change_in_solids": {"MoN(s)": -1.3, "Mo2N(s)": 0.73}}, {"dose": "NH3", "gases_given_off_less_taken_up": {"H2(g)": 110, "NH3(g)": -74, "N2(g)": 35, "HCN(g)": 1.6}, "left_after_its_purge": {"N*": 5.7, "C*": 5.3}, "change_in_solids": {"MoN(s)": 3.9, "Mo2N(s)": -1.9}}, {"dose": "H2", "gases_given_off_less_taken_up": {"N2(g)": 0.59, "H2(g)": -0.12, "HCN(g)": 0.064, "C2H2(g)": 0.029, "CH4(g)": 0.015, "NH3(g)": 0.014}, "left_after_its_purge": {"N*": 5.6, "C*": 5.1}, "change_in_solids": {"MoN(s)": -2.5, "Mo2N(s)": 1.2}}]}, "simulated_window_up_to_400_°C": {"rev-vdW-DF2": "none", "r²SCAN+rVV10": "none", "optB88-vdW": "none", "RPBE": "none", "agreement": "No functional has one.", "rev-vdW-DF2, if every adsorbate crowds every other": "none"}}